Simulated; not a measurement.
{"material": "amorphous SiO₂/largely crystalline HfO₂ with an oxide layer of 75% Pb and 25% V", "family": "dipole layers between amorphous silica and largely crystalline hafnia", "design": {"dopant": "Pb", "codopant": "V", "share": 25}, "added_cations_1e14_per_cm2": {"Pb": 5.44, "V": 1.81}, "method": "Learned potentials made this structure. NEP89 quenched the two films, and PET-MAD relaxed them, and then, with every mass set to 25 u, melted the middle of the stack at 5000 K, held it at 3200 K for 4.5 ps, cooled it to 1400 K in 9 ps and then to 100 K, and relaxed it. r²SCAN at 500 eV (PAW, Γ point, dipole correction) then relaxed it for up to 12 steps, towards 0.12 eV/Å. Atoms tagged 0 stayed where the potentials put them, and those tagged 2 moved as one body. The undoped stacks' and crystalline oxides' values were calculated beforehand in the DFT code, with the same PAW files. A threshold shift is the vacuum step of a blank, which is the same stack with a layer of HfO₂, less this stack's.", "check_against_measurements": "This method missed its check: for six elements, differences between mean shifts were 0.32 V off, where 0.25 was allowed and predicting no change gives 0.44. That supports a large change's direction, and not its size. The other quantities are unchecked. No measured shift was compared for Pb. No measured shift was compared for V.", "limits": "There is no silicon channel, gate metal or fixed charge, and the layer was put at the interface by hand. The potentials have no explicit long-range electrostatics. PET-MAD's energies favour large dipoles more than r²SCAN's do, so it probably exaggerates differences between layers. The slab's free faces can set its gap. The melt's height is fixed by an assumed volume for each oxide, which the added thickness mostly repeats.", "note": "This is one small glass. Its step scatters from glass to glass by 0.6 to 1.2 V, depending on the layer, so only the mean of many is a prediction. A state's shares are as the DFT code divides it among the atoms, and another division would give other shares.", "zero_of_the_shifts": "The blank only adds HfO₂ to HfO₂, which should shift nothing, yet its vacuum step lies 0.26 ± 0.05 V from that of the stack with no layer, for an unknown cause. So the zero of these shifts is unsure by about that much, and those from the blank were mostly more negative than the measured ones.", "threshold_shift_of_all_cells_V": {"mean": -0.784, "standard_error": 0.07, "cells": 127, "mean_from_the_stack_with_no_layer": -0.523}, "r2SCAN": {"vacuum_step_hafnia_less_silica_eV": -0.519, "slab_gap_eV": 2.764, "highest_filled_state_shares": {"Si": 0.0, "O": 0.95, "Hf": 0.05, "Pb": 0.0, "V": 0.0}, "lowest_empty_state_shares": {"Si": 0.0, "O": 0.27, "Hf": 0.05, "Pb": 0.03, "V": 0.65}, "threshold_shift_V": -1.086, "largest_force_left_eV_per_angstrom": 0.115, "dopants": {"Pb": {"effective_coordination_number": 2.82, "oxygen_bond_angstrom": 2.295, "share_of_its_oxygens_on_Si": 0.6, "share_of_its_oxygens_on_Hf": 0.53}, "V": {"effective_coordination_number": 3.78, "oxygen_bond_angstrom": 1.704, "share_of_its_oxygens_on_Si": 0.25, "share_of_its_oxygens_on_Hf": 0.5}}, "Si_O_Si_bridges": 40, "oxygens_on_one_Si": 16, "O_O_bonds": 0}, "structure_from_the_learned_potentials": {"cell_angstrom": [10.5, 10.5, 30.0], "elements": "Si Si O O Si O O Si O Si Si Si O O O O Si Si O O O O Si O O O O O Si O Si O O O O O Si O Si O Si O O O O O O O O O Si O Si Si Si Si O Si O O O O O Si Si O O O O O O Si O Hf O Hf O O O O O O O O O Hf O Hf Hf O O O O O O Hf Hf O Hf Hf O O O O O O Hf Hf O Hf Hf Hf O O Hf O Hf O O Hf O Hf O O Hf Hf O Hf O O O O O O Hf O O O O Hf O Hf O O O O Pb V Pb Pb V O O Pb O O Pb O O O O O Pb", "tags": "0110000100011010001011010101101001010110101110000001011100011110110101012221211111212112122112121111211222211121222122222222121122211122112211111111111111111111111", "positions_angstrom": [[4.136, 7.156, 6.382], [6.942, 2.231, 17.025], [7.752, 2.694, 11.086], [8.192, 3.64, 8.701], [0.783, 10.255, 6.034], [3.46, 0.611, 9.067], [5.888, 6.121, 8.601], [2.77, 6.694, 10.761], [10.328, 5.417, 7.979], [1.398, 2.364, 6.528], [1.23, 7.497, 5.954], [6.759, 7.358, 15.892], [4.128, 1.256, 18.84], [1.045, 3.868, 6.104], [2.451, 2.846, 9.905], [9.166, 0.664, 8.9], [3.33, 0.616, 7.459], [4.938, 7.411, 8.998], [8.827, 5.11, 10.829], [4.761, 0.127, 6.92], [8.397, 2.812, 16.563], [7.732, 6.059, 16.182], [5.347, 4.935, 7.579], [3.256, 1.03, 11.643], [4.253, 4.158, 8.488], [5.612, 7.541, 17.047], [7.31, 9.97, 7.136], [2.367, 7.4, 12.157], [3.145, 1.249, 17.485], [4.71, 5.647, 6.263], [8.724, 3.623, 10.208], [0.608, 2.029, 7.909], [0.932, 1.259, 5.399], [1.032, 0.658, 10.145], [3.703, 7.352, 7.941], [3.273, 5.155, 10.83], [5.804, 9.42, 7.204], [4.783, 3.109, 10.952], [8.866, 6.763, 10.941], [8.168, 1.87, 6.754], [10.456, 1.545, 9.307], [9.794, 10.191, 6.631], [8.35, 0.167, 12.218], [5.936, 0.925, 11.75], [9.67, 9.68, 18.883], [0.265, 6.257, 5.51], [1.03, 7.616, 7.583], [5.348, 8.243, 6.136], [2.071, 10.156, 7.053], [5.714, 8.797, 8.708], [7.937, 3.423, 7.127], [10.14, 2.848, 10.206], [8.584, 0.428, 7.378], [2.527, 1.248, 10.213], [3.707, 3.857, 9.986], [5.962, 2.7, 14.364], [6.418, 3.913, 6.95], [10.377, 4.962, 6.417], [2.784, 7.264, 5.526], [4.167, 7.474, 10.407], [1.645, 0.677, 17.825], [7.44, 7.348, 11.321], [1.45, 6.635, 9.843], [0.256, 6.779, 8.748], [4.624, 1.842, 11.965], [5.984, 7.083, 14.47], [2.973, 2.084, 6.83], [9.475, 7.348, 9.536], [0.846, 8.879, 5.183], [6.287, 3.478, 17.792], [8.918, 4.305, 6.172], [7.475, 1.473, 12.113], [3.479, 0.26, 24.753], [10.099, 7.258, 23.289], [5.965, 2.009, 22.989], [8.566, 5.464, 20.701], [5.962, 5.508, 22.996], [4.49, 5.362, 18.643], [4.572, 7.421, 21.004], [7.402, 3.827, 21.052], [9.746, 4.681, 14.904], [3.014, 5.106, 15.571], [0.713, 9.007, 22.997], [3.087, 2.854, 17.178], [0.711, 5.509, 23.002], [3.312, 9.015, 20.713], [9.881, 7.083, 12.19], [2.186, 2.009, 24.381], [5.947, 0.064, 19.378], [8.727, 3.757, 24.758], [8.688, 2.014, 22.793], [3.768, 0.26, 16.392], [9.859, 0.27, 21.202], [3.441, 2.016, 22.797], [7.38, 0.111, 20.876], [10.098, 3.758, 23.286], [3.423, 1.86, 20.705], [6.79, 5.924, 19.817], [0.327, 3.754, 19.272], [8.243, 1.959, 20.766], [5.963, 9.008, 22.994], [6.989, 8.65, 19.416], [9.989, 3.936, 21.131], [3.439, 9.006, 22.8], [3.477, 3.758, 24.755], [8.685, 5.507, 22.801], [2.185, 5.507, 24.386], [2.909, 4.814, 17.493], [1.295, 5.208, 13.207], [8.687, 9.086, 20.541], [2.184, 9.007, 24.384], [0.593, 0.521, 19.515], [8.727, 0.261, 24.748], [8.726, 7.258, 24.759], [7.434, 9.007, 24.382], [1.598, 8.338, 19.827], [10.102, 0.259, 23.28], [6.286, 3.757, 24.807], [3.436, 5.507, 22.799], [7.436, 2.009, 24.378], [3.476, 7.257, 24.754], [4.851, 0.259, 23.283], [6.288, 0.26, 24.807], [1.036, 3.757, 24.813], [5.863, 4.026, 19.658], [7.434, 5.507, 24.384], [9.482, 7.259, 21.04], [9.089, 4.67, 16.764], [1.038, 0.259, 24.807], [1.036, 7.26, 24.817], [6.286, 7.259, 24.81], [9.655, 2.026, 19.235], [4.663, 0.169, 21.14], [2.118, 0.203, 20.812], [4.848, 3.758, 23.282], [8.688, 9.004, 22.799], [4.462, 3.575, 21.027], [6.406, 2.016, 19.864], [0.714, 2.01, 22.994], [4.848, 7.256, 23.283], [5.993, 4.294, 14.517], [5.434, 7.253, 19.113], [10.386, 7.161, 17.877], [2.578, 7.088, 17.512], [0.63, 4.148, 17.205], [4.604, 2.323, 13.512], [7.931, 5.341, 13.704], [0.927, 6.831, 13.089], [6.825, 8.995, 12.685], [3.623, 8.635, 15.967], [1.297, 7.073, 18.66], [7.099, 0.732, 17.719], [6.006, 1.894, 15.735], [4.29, 5.616, 13.802], [1.744, 2.506, 19.86], [7.3, 2.286, 13.527], [1.233, 3.592, 14.848], [4.417, 9.092, 19.003], [0.979, 7.591, 14.51], [1.622, 5.407, 19.235], [9.13, 4.874, 18.837], [7.637, 8.693, 15.664], [8.984, 10.103, 16.658]]}, "structure_after_r2SCAN": {"cell_angstrom": [10.5, 10.5, 30.0], "elements": "Si Si O O Si O O Si O Si Si Si O O O O Si Si O O O O Si O O O O O Si O Si O O O O O Si O Si O Si O O O O O O O O O Si O Si Si Si Si O Si O O O O O Si Si O O O O O O Si O Hf O Hf O O O O O O O O O Hf O Hf Hf O O O O O O Hf Hf O Hf Hf O O O O O O Hf Hf O Hf Hf Hf O O Hf O Hf O O Hf O Hf O O Hf Hf O Hf O O O O O O Hf O O O O Hf O Hf O O O O Pb V Pb Pb V O O Pb O O Pb O O O O O Pb", "tags": "0110000100011010001011010101101001010110101110000001011100011110110101012221211111212112122112121111211222211121222122222222121122211122112211111111111111111111111", "positions_angstrom": [[4.136, 7.156, 6.382], [6.289, 2.214, 17.385], [7.764, 2.741, 11.201], [8.192, 3.64, 8.701], [0.783, 10.255, 6.034], [3.46, 0.611, 9.067], [5.888, 6.121, 8.601], [2.766, 6.616, 10.789], [10.328, 5.417, 7.979], [1.398, 2.364, 6.528], [1.23, 7.497, 5.954], [6.053, 7.271, 16.399], [3.398, 1.093, 19.347], [1.045, 3.868, 6.104], [2.455, 2.834, 9.913], [9.166, 0.664, 8.9], [3.33, 0.616, 7.459], [4.938, 7.411, 8.998], [8.77, 5.143, 10.802], [4.761, 0.127, 6.92], [7.738, 2.952, 17.202], [7.106, 6.008, 16.598], [5.347, 4.935, 7.579], [3.284, 0.986, 11.633], [4.253, 4.158, 8.488], [4.924, 7.351, 17.575], [7.31, 9.97, 7.136], [2.317, 7.162, 12.243], [2.456, 1.063, 17.966], [4.71, 5.647, 6.263], [8.695, 3.638, 10.231], [0.608, 2.029, 7.909], [0.932, 1.259, 5.399], [1.027, 0.671, 10.153], [3.703, 7.352, 7.941], [3.312, 5.096, 10.856], [5.804, 9.42, 7.204], [4.82, 3.02, 10.899], [8.803, 6.785, 10.89], [8.168, 1.87, 6.754], [10.451, 1.554, 9.312], [9.794, 10.191, 6.631], [8.415, 0.16, 12.097], [5.978, 0.853, 11.723], [8.879, 9.465, 19.342], [0.265, 6.257, 5.51], [1.03, 7.616, 7.583], [5.348, 8.243, 6.136], [2.071, 10.156, 7.053], [5.714, 8.797, 8.708], [7.937, 3.423, 7.127], [10.112, 2.853, 10.212], [8.584, 0.428, 7.378], [2.531, 1.238, 10.222], [3.735, 3.816, 9.988], [5.967, 2.609, 14.432], [6.418, 3.913, 6.95], [10.377, 4.962, 6.417], [2.784, 7.264, 5.526], [4.128, 7.447, 10.399], [0.99, 0.408, 18.323], [7.379, 7.442, 11.152], [1.454, 6.591, 9.843], [0.256, 6.779, 8.748], [4.663, 1.782, 11.947], [5.234, 6.993, 15.006], [2.973, 2.084, 6.83], [9.475, 7.366, 9.507], [0.846, 8.879, 5.183], [5.341, 3.261, 18.138], [8.918, 4.305, 6.172], [7.493, 1.447, 12.139], [2.666, 0.037, 25.243], [9.285, 7.035, 23.779], [5.152, 1.786, 23.479], [7.774, 5.246, 21.201], [5.149, 5.284, 23.486], [3.699, 5.173, 19.15], [3.78, 7.227, 21.49], [6.612, 3.615, 21.518], [9.279, 4.757, 15.416], [2.432, 4.921, 16.003], [-0.1, 8.783, 23.487], [2.345, 2.65, 17.625], [-0.102, 5.286, 23.492], [2.531, 8.817, 21.172], [9.777, 7.158, 12.158], [1.372, 1.786, 24.871], [5.2, -0.089, 19.807], [7.914, 3.534, 25.248], [7.875, 1.79, 23.284], [3.19, 0.148, 16.878], [9.099, 0.04, 21.672], [2.628, 1.792, 23.287], [6.614, -0.053, 21.318], [9.285, 3.535, 23.776], [2.65, 1.643, 21.209], [6.029, 5.709, 20.273], [-0.409, 3.542, 19.799], [7.515, 1.78, 21.232], [5.15, 8.784, 23.484], [6.2, 8.474, 19.902], [9.199, 3.687, 21.631], [2.626, 8.783, 23.29], [2.663, 3.535, 25.246], [7.872, 5.284, 23.291], [1.371, 5.284, 24.876], [2.168, 4.606, 17.921], [0.836, 5.114, 13.358], [7.895, 8.892, 21.027], [1.371, 8.784, 24.874], [-0.146, 0.263, 19.973], [7.914, 0.038, 25.238], [7.912, 7.035, 25.249], [6.62, 8.783, 24.872], [0.81, 8.201, 20.162], [9.288, 0.035, 23.771], [5.473, 3.534, 25.297], [2.623, 5.284, 23.289], [6.622, 1.786, 24.868], [2.662, 7.034, 25.244], [4.038, 0.036, 23.773], [5.475, 0.037, 25.297], [0.223, 3.533, 25.303], [5.092, 3.8, 20.078], [6.62, 5.284, 24.874], [8.673, 7.054, 21.518], [8.582, 4.779, 17.316], [0.225, 0.036, 25.297], [0.222, 7.037, 25.307], [5.472, 7.036, 25.3], [8.949, 1.803, 19.707], [3.904, -0.046, 21.597], [1.342, -0.01, 21.321], [4.034, 3.535, 23.772], [7.874, 8.781, 23.289], [3.728, 3.332, 21.481], [5.736, 1.839, 20.239], [-0.1, 1.787, 23.484], [4.035, 7.033, 23.773], [6.013, 4.215, 14.513], [4.667, 7.045, 19.627], [9.582, 6.749, 18.212], [1.762, 6.822, 17.943], [0.029, 4.033, 17.762], [4.653, 2.26, 13.488], [7.67, 5.703, 14.242], [0.762, 6.758, 13.099], [7.027, 8.998, 12.66], [2.982, 8.51, 16.512], [0.497, 6.842, 19.088], [6.341, 0.675, 18.059], [5.778, 1.9, 15.851], [3.912, 5.36, 14.27], [1.009, 2.29, 20.322], [7.283, 2.036, 13.656], [0.662, 3.591, 15.124], [3.625, 8.89, 19.456], [0.786, 7.538, 14.503], [0.832, 5.295, 19.83], [8.401, 4.664, 19.367], [6.925, 8.605, 16.217], [8.211, 10.078, 17.17]]}, "run_times": ["melt and quench of 2 cells with the learned potential PET-MAD, 64 runs (163 atoms): 3,244 to 5,828 s each on 4 vCPUs (AMD EPYC, Intel Xeon).", "r²SCAN relaxation, 127 runs (163 atoms): 108 to 819 s each on 16 vCPUs (AMD EPYC, Intel Xeon).", "HSE06 single point, 4 runs (163 atoms): 756 to 891 s each on 16 vCPUs (AMD EPYC)."]}